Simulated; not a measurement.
{"formula": "La2Pd4AgSi3", "space_group": "P-4m2", "property": "orbital make-up of the electronic states", "method": {"name": "r²SCAN, with Löwdin's projections of the states", "program": "our DFT code", "known_error": "In our tests on 61 crystals, our DFT code and VASP agreed within 0.05 eV on a centre and 1 point on a share nine times in ten, but another choice of orbitals often changes a share by 10 to 60% of itself, and typically moves a centre by 0.1 eV, or by 0.3 for an early metal's d and 0.7 for a metal's p."}, "notes": ["Our DFT code projects the states on free atoms' orbitals, made orthogonal by Löwdin's method, and our own script averages over energy, so counts and shares are approximate.", "A shell's centre is the mean energy of the middle 80% of its filled states, over all its element's atoms, and its marks are the means around their 10% and 90% points. Its count includes its share of the bonds, so a formally empty shell has one too.", "Energies are from the Fermi level, and states are counted down to −12 eV, or −17 for La 5d and Si 3p. A shell may have gaps between its marks, so its centre is a mean and needn't be a level. Weight in a distant band can pull a mark far out, and the centre too.", "Densities of states are of both spins, and are converged to about 5%, except beside narrow peaks and in dips. Those at the Fermi level are averaged over about 0.1 eV, so beside a steep edge they take in its tail.", "The rest of the states lies in shells that aren't named, such as most elements' outer s, or in no orbital, as between the atoms. Most metals' empty p shells aren't projected on, so their neighbours' counts and shares take in part of that weight.", "The d shell of La is wide enough to take in part of the neighbours' states, so its weight in the filled states and at the Fermi level can be too high.", "The f shell of La is empty in the free atom, so its count is mixed in from other states, and its weight in the filled states and at the Fermi level depends much on the projection."], "values": {"filled_shells": {"La 5d": {"electrons_per_atom": 2.1, "centre_eV": -2.57, "lower_mark_eV": -7.0, "upper_mark_eV": -0.3}, "La 4f": {"electrons_per_atom": 0.2, "centre_eV": -2.11, "lower_mark_eV": -5.2, "upper_mark_eV": -0.2}, "Pd 4d": {"electrons_per_atom": 9.2, "centre_eV": -3.65, "lower_mark_eV": -5.3, "upper_mark_eV": -2.0}, "Ag 4d": {"electrons_per_atom": 9.8, "centre_eV": -5.1, "lower_mark_eV": -5.8, "upper_mark_eV": -2.8}, "Si 3p": {"electrons_per_atom": 2.9, "centre_eV": -3.04, "lower_mark_eV": -5.4, "upper_mark_eV": -0.4}}, "states_at_the_fermi_level_per_eV_per_atom": 0.52, "mean_states_per_eV_per_atom_in_ranges_from_the_fermi_level": {"−1.5 to 0 eV": 0.52, "−0.3 to 0 eV": 0.55, "0 to 0.3 eV": 0.47, "0 to 1.5 eV": 0.46}, "shares_at_the_fermi_level_percent": {"Si 3p": 33, "La 5d": 27, "Pd 4d": 21, "La 4f": 3, "Ag 4d": 2, "the rest": 13}, "states_at_the_fermi_level_per_eV_per_atom_of_its_element": {"La 5d": 0.72, "La 4f": 0.084, "Pd 4d": 0.28, "Ag 4d": 0.079, "Si 3p": 0.58}}, "structure": {"cell": {"a": 4.349, "c": 10.061}, "sites": [["La", "2g", 0, 0.5, 0.253], ["Pd", "1a", 0, 0, 0], ["Pd", "1b", 0.5, 0.5, 0], ["Pd", "2g", 0, 0.5, 0.6442], ["Ag", "1c", 0.5, 0.5, 0.5], ["Si", "1d", 0, 0, 0.5], ["Si", "2g", 0, 0.5, 0.8805]], "relaxed_in": "r²SCAN", "starting_structure": "a calculated one from the Alexandria database"}, "ground_state": {"method": "r²SCAN", "program": "our DFT code", "energy_above_hull_meV_per_atom": 52, "magnetic_order": "none"}, "notes_on_the_results": {"notes": ["Within 1.5 eV of the Fermi level the density of states, per eV and atom and averaged over about 0.1 eV, is highest (0.66) at −0.75 eV. Within 1.5 eV of the Fermi level it is lowest (0.35) at −1.20 eV."]}, "run_times": {"this_property": ["Our DFT code, r²SCAN single point with density of states (10 atoms, 256 k-points, 1,575-point k-mesh for the density of states): 48 s on 16 vCPUs (Intel Xeon)."]}}